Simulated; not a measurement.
{"formula": "Sc3MgCu8", "space_group": "P3m1", "property": "relaxed structure and formation energy", "method": {"name": "r²SCAN", "program": "dft", "known_error": "On alloys and other crystals with few anions or none in our tests, it missed measured formation enthalpies by 0.05 eV per atom and volumes by 1.5% on average. Its competing phases and elements may have used any of our builds. Put on one zero, their energies agreed within 0.13 meV per atom in nine of ten, but about one magnetic run in fifty ended in another state."}, "notes": ["A learned potential took the relaxation's first steps, and DFT finished it. No distortion of lower symmetry was looked for, except any that an order of spins or orbitals brings, so the crystal may be unstable against one.", "The hull is built from a list of measured and predicted phases of these elements, in the same method. Most of those were relaxed by a learned potential and then loosely by DFT, which in a few left the potential's cell as it was.", "In our tests the cohesive energies of 22 transition metals missed by 0.4 eV per atom on average, and a compound carries its elements' errors in proportion.", "The states at the Fermi level are averaged over about 0.1 eV.", "A label such as Sc1 counts that element's sites, in the structure's order.", "The formation energy is relative to hcp Sc (ferromagnetic in r²SCAN, unlike the real metal; the moments lower that metal by about 40 meV per Sc atom), hcp Mg and fcc Cu.", "Our list of phases has no other structure of this formula, so none was compared."], "structure": {"cell": {"a": 4.986, "c": 8.102}, "sites": [["Sc", "1a", 0, 0, 0], ["Sc", "1a", 0, 0, 0.3841], ["Sc", "1b", "1/3", "2/3", 0.521], ["Mg", "1b", "1/3", "2/3", 0.8936], ["Cu", "1c", "2/3", "1/3", 0.4459], ["Cu", "1c", "2/3", "1/3", 0.9469], ["Cu", "3d", 0.4979, 0.5021, 0.1989], ["Cu", "3d", 0.8344, 0.1656, 0.6978]], "relaxed_in": "r²SCAN", "before_relaxation": {"source": "a calculated one from the Alexandria database", "space_group": "P3m1", "cell": {"a": 5.051, "c": 8.139}, "sites": [["Sc", "1a", 0, 0, 0], ["Sc", "1a", 0, 0, 0.3837], ["Sc", "1b", "1/3", "2/3", 0.5154], ["Mg", "1b", "1/3", "2/3", 0.8909], ["Cu", "1c", "2/3", "1/3", 0.4441], ["Cu", "1c", "2/3", "1/3", 0.9457], ["Cu", "3d", 0.4975, 0.5025, 0.1975], ["Cu", "3d", 0.8348, 0.1652, 0.696]]}}, "values": {"formation_energy_eV_per_atom": -0.227, "energy_above_hull_meV_per_atom": 8, "cohesive_energy_eV_per_atom": 3.97, "band_gap_eV": 0.0, "states_at_fermi_level_per_eV_per_atom": 0.57, "unenhanced_sommerfeld_coefficient_mJ_per_K2_per_mol_of_atoms": 1.33, "density_g_per_cm3": 6.35, "volume_Å3_per_atom": 14.54, "magnetic_order": "none", "dimensions_of_bonding": 3, "is_polar": true, "nearest_neighbours_Å": {"Cu–Cu": 2.46, "Sc–Cu": 2.84, "Mg–Cu": 2.85}, "neighbours": {"Sc1": "12 Cu (3 at 2.84, 3 at 2.91 and 6 at 2.97 Å), 3 Mg at 3.00 Å and 1 Sc at 3.11 Å", "Sc2": "12 Cu (6 at 2.91 and 6 at 2.92 Å) and 4 Sc (3 at 3.08 and 1 at 3.11 Å)", "Sc3": "12 Cu (6 at 2.88, 3 at 2.94 and 3 at 2.97 Å), 1 Mg at 3.02 Å and 3 Sc at 3.08 Å", "Mg": "12 Cu (3 at 2.85, 3 at 2.91 and 6 at 2.95 Å) and 4 Sc (3 at 3.00 and 1 at 3.02 Å)", "Cu1": "6 Cu (3 at 2.48 and 3 at 2.50 Å) and 6 Sc (3 at 2.92 and 3 at 2.94 Å) [icosahedron]", "Cu2": "6 Cu (3 at 2.48 and 3 at 2.51 Å), 3 Sc at 2.91 Å and 3 Mg at 2.91 Å [icosahedron]", "Cu3": "6 Cu at 2.46 to 2.52 Å, 1 Mg at 2.85 Å and 5 Sc (2 at 2.91 and 3 at 2.97 Å) [icosahedron]", "Cu4": "6 Cu (3 at 2.48, 1 at 2.50 and 2 at 2.51 Å), 4 Sc (1 at 2.84, 2 at 2.88 and 1 at 2.92 Å) and 2 Mg at 2.95 Å [icosahedron]"}, "lowest_mixture_of_other_formulas": [{"formula": "ScCu2", "space_group": "I4/mmm", "share_of_atoms": 0.5, "formation_energy_eV_per_atom": -0.245, "structure_is_from": "the Materials Project"}, {"formula": "ScMgCu4", "space_group": "F-43m", "share_of_atoms": 0.5, "formation_energy_eV_per_atom": -0.226, "structure_is_by_analogy": true}], "energy_above_that_mixture_meV_per_atom": 8}, "notes_on_the_results": {"notes": ["The relaxed crystal is itself among the listed phases, one from Alexandria.", "No lower state came from starting with parallel or opposed spins."]}, "run_times": {"relaxation_and_ground_state": ["The learned potential PET-MAD, first guess at the structure, which DFT may not use (12 atoms): 13 s on 4 vCPUs (AMD EPYC).", "r²SCAN single point, 10 runs (12 atoms): from 16 s (288 k-points, light settings) to 41 s (240 k-points, spin-polarised, light settings) on 4 vCPUs, summing to 4.8 min.", "r²SCAN single point, 2 runs (24 atoms, 144 k-points, spin-polarised, light settings): 20 to 22 s each on 16 vCPUs (AMD EPYC).", "r²SCAN relaxation (12 atoms, 288 k-points, 4 steps): 14 s on 16 vCPUs (AMD EPYC).", "r²SCAN single point with band energies (12 atoms, 288 k-points, bands at 173 k-points): 17 s on 16 vCPUs (AMD EPYC).", "Together these used 40 vCPU-minutes."]}}